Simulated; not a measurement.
{"formula": "Pd2Cu3Au", "space_group": "P4/mmm", "property": "electric field gradients and quadrupole couplings", "method": {"name": "r²SCAN", "program": "our DFT code", "known_error": "These runs use's own PAW data, which differ from the ground state's."}, "notes": ["The gradients are for atoms at rest. Vzz is the tensor's principal value of largest size. A coupling is the size of eQVzz/h, for the isotope's tabulated quadrupole moment Q (Stone, IAEA, INDC(NDS)-0833, 2021). A site's number counts its element's sites in the structure's order.", "Spin–orbit coupling is left out, which can move the gradients at and beside Au. In our tests it moved some heavy elements' by next to nothing, and Bi's in Bi₂Se₃ by over half.", "At Pd, Cu1 and Cu2, a coarser mesh of k-points may change the gradient by up to a quarter, or by 0.04 × 10²¹ V/m² where it is small."], "caution": "The crystal's structure or ground state is in some doubt; see the notes after the results.", "structure": {"cell": {"a": 3.045, "c": 8.812}, "sites": [["Pd", "2g", 0, 0, 0.1637], ["Cu", "1c", 0.5, 0.5, 0], ["Cu", "2h", 0.5, 0.5, 0.3254], ["Au", "1b", 0, 0, 0.5]], "relaxed_in": "r²SCAN", "starting_structure": "a calculated one from the Alexandria database"}, "values": {"sites": {"Pd": {"Vzz_1e21_V_per_m2": 0.04, "asymmetry": 0.0, "isotope": "105Pd", "quadrupole_coupling_size_MHz": 0.696, "highest_NQR_line_MHz": 0.209}, "Cu1": {"Vzz_1e21_V_per_m2": 0.15, "asymmetry": 0.0, "isotope": "63Cu", "quadrupole_coupling_size_MHz": 0.787, "highest_NQR_line_MHz": 0.394}, "Cu2": {"Vzz_1e21_V_per_m2": 0.3, "asymmetry": 0.0, "isotope": "63Cu", "quadrupole_coupling_size_MHz": 1.6, "highest_NQR_line_MHz": 0.799}, "Au": {"Vzz_1e21_V_per_m2": -8.23, "asymmetry": 0.0, "Vzz_axis": "along c (towards a neighbouring Pd)", "isotope": "197Au", "quadrupole_coupling_size_MHz": 109, "highest_NQR_line_MHz": 54.4}}}, "ground_state": {"method": "r²SCAN", "program": "our DFT code", "energy_above_hull_meV_per_atom": 15, "magnetic_order": "none"}, "notes_on_the_results": {"notes": ["By Löwdin's projections in our DFT code, Au's d orbitals hold 9.76 electrons, and dxy + dx²−y² − (dxz + dyz)/2 − dz² is +0.01, with z along the axis of Vzz. These counts move charge from anions to cations, so they compare only between sites with like neighbours, and to about 0.03 electron. A positive imbalance makes Vzz more positive, but uneven p orbitals, which aren't counted, often outweigh it.", "The gradient at Pd is what is left of large parts that cancel. In our repeats of gradients over 0.3 × 10²¹ V/m² that passed our other checks, our DFT code's and VASP's sizes differed by over a quarter at 3 of 36 sites of Pd.", "The gradient at Au is less sure than the known error says. Those of linear gold(I) were 11 to 38% too small, and those of square-planar gold(III) up to 1.9 mm/s off, most of all where the measured one is near zero.", "The remaining notes are on the crystal's structure and ground state.", "The crystal's relaxation moved far from the starting structure.", "Another structure of this formula, one from Alexandria in space group Cmmm, lies 8 meV per atom below the crystal."]}, "run_times": {"this_property": ["Our DFT code, r²SCAN single point with electric field gradients (6 atoms, 4,704 k-points): 69 s on 4 vCPUs (Intel Xeon).", "Our DFT code, r²SCAN single point with electric field gradients on a coarser k-mesh as a check (6 atoms, 2,250 k-points): 52 s on 4 vCPUs (Intel Xeon).", "Our DFT code, r²SCAN single point (6 atoms, 1,024 k-points): 18 s on 4 vCPUs (AMD EPYC).", "Together these used 9.3 vCPU-minutes."]}}